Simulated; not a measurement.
{"formula": "Ba2Mg3ZnSn4", "space_group": "P-4m2", "property": "plasma frequency and Fermi velocity", "method": {"name": "r²SCAN", "program": "The DFT code and BoltzTraP2 26.3.1", "known_error": "In our tests on 28 metals, its plasma frequencies missed the measured ones by 13% in the median and were mostly too high, most of all in the magnets Fe and FeSn, at 1.7 and 2.6 times the measured."}, "notes": ["BoltzTraP2 interpolated the bands from 8932 irreducible k-points. The sums over the Fermi surface are at 300 K, without spin–orbit coupling. The plasma frequency is Drude's, unscreened. All electrons are taken to have one mean free path λ, which isn't calculated. Correlations that make electrons heavier are left out."], "structure": {"cell": {"a": 4.859, "c": 11.996}, "sites": [["Ba", "2g", 0, 0.5, 0.2437], ["Mg", "1a", 0, 0, 0], ["Mg", "2g", 0, 0.5, 0.6365], ["Zn", "1b", 0.5, 0.5, 0], ["Sn", "1c", 0.5, 0.5, 0.5], ["Sn", "1d", 0, 0, 0.5], ["Sn", "2g", 0, 0.5, 0.871]], "relaxed_in": "r²SCAN", "starting_structure": "a calculated one from the Alexandria database"}, "values": {"plasma_frequency_eV": 4.36, "rms_fermi_velocity_1e5_m_per_s": 10.4, "resistivity_times_mean_free_path_1e-16_ohm_m2": 31.0, "lowest_plasma_frequency_eV": 0.72, "highest_plasma_frequency_eV": 5.32, "resistivity_times_mean_free_path_along_best_axis_1e-16_ohm_m2": 21.2, "resistivity_times_mean_free_path_along_worst_axis_1e-16_ohm_m2": 402}, "ground_state": {"method": "r²SCAN", "program": "dft", "energy_above_hull_meV_per_atom": 46, "magnetic_order": "none"}, "notes_on_the_results": {"notes": ["The plasma frequency is 5.32 eV in the ab plane and 0.72 along c, with a root mean square of 4.36. On their own k-mesh, these sums have 0.19 states per eV and atom at the Fermi level.", "The resistivity times λ is 21.2 × 10⁻¹⁶ Ω m² in the ab plane and 402 along c, with a harmonic mean of 31.0."]}, "run_times": {"this_property": ["r²SCAN single point with band energies (10 atoms, 192 k-points, bands at 40 k-points): 27 s on 4 vCPUs (AMD EPYC).", "r²SCAN single point with band energies, 16 runs (10 atoms, 192 k-points): from 16 s (bands at 84 k-points) to 94 s (bands at 2,233 k-points) on 16 vCPUs (AMD EPYC), summing to 13 min.", "BoltzTraP2, band interpolation and Boltzmann transport, 5 runs (10 atoms, 6 bands): from 6 s (40 irreducible k-points) to 19 s (1,245 irreducible k-points) on 4 vCPUs (AMD EPYC), summing to 47 s.", "BoltzTraP2, band interpolation and Boltzmann transport, 2 runs (10 atoms, 6 bands): 73 s (3,200 irreducible k-points) and 8.5 min (8,932 irreducible k-points) on 32 vCPUs (AMD EPYC).", "Together these used 8.7 vCPU-hours."]}}